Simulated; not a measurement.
{"formula": "ZrTe3O8", "space_group": "Ia-3", "property": "the electronic and static permittivities, Born charges and optical vibrations at Γ", "method": {"name": "the dielectric response, starting from the crystal as relaxed in PBE", "program": "our DFT code", "run_in": "PBE", "as_run": ["Our DFT code calculated the response to a field and the vibrations at Γ by perturbation theory in PBE, for the relaxed crystal."], "by_quantity": ["birefringence: PBE, of the electrons alone, at long wavelengths; in size", "refractive index: PBE, of the electrons alone, at long wavelengths"], "in_general": "Perturbation theory gives the electronic permittivity and, except in most magnets, the Born charges. Where it can't take the ground state's functional, another stands in. Harmonic vibrations give the ions' part. Against measurements, r²SCAN's electronic permittivity was typically 5% off (HSE06's 2%), at worst 31% high or 66% low, and the top frequency 3%. Across 120 crystals, r²SCAN's static permittivity was typically 4% off below 20, and 21% above. Our DFT code gives the electrons' response and force constants. A repeat uses VASP. Our own scripts take slopes where runs give only forces or Berry phases, impose symmetry and sum rules, find the modes, and apply Gonze and Lee's formulas."}, "notes": ["Our DFT code calculated the response to a field and the vibrations at Γ by perturbation theory in PBE, for the relaxed crystal."], "caution": "Some of these results are doubtful; see the notes after them.", "values": {"electronic_permittivity": 4.57, "static_permittivity": null, "refractive_index": 2.139, "birefringence": 0, "lowest_optical_vibration_at_Γ_in_cm⁻¹": -72, "highest_vibration_at_Γ_without_the_longitudinal_shift_in_cm⁻¹": 832, "highest_vibration_at_Γ_with_the_longitudinal_shift_in_cm⁻¹": 832}, "structure": {"cell": {"a": 11.619}, "sites": [["Zr", "8a", 0, 0, 0], ["Te", "24d", 0.1963, 0, 0.25], ["O", "16c", 0.1659, 0.1659, 0.1659], ["O", "48e", 0.0632, 0.1408, 0.5934]], "relaxed_in": "PBE", "starting_structure": "a measured one from the Crystallography Open Database"}, "notes_on_the_results": {"notes": ["Electronic permittivity ε∞, with the ions held: 4.57. Well below the gap and above the vibrations, the mean gives a refractive index of 2.139.", "Born charges in e, as means over directions: Zr +6.23 (principal values +5.85, +5.85 and +6.98), Te +4.18 (principal values +2.53, +3.40 and +6.60), O1 −2.57 (principal values −3.40, −3.40 and −0.91), O2 −2.27 (principal values −4.19, −1.71 and −0.90).", "The static permittivity is too unsure to count as a result. A vibration at Γ is imaginary, at 72i cm⁻¹, so in PBE the crystal would distort, unless zero-point motion or heat holds it. The ions' response holds only at a minimum. Moving the atoms along the vibration at 72i cm⁻¹ would lower the space group to Iba2 or R3, or further, depending on how its components are combined. From the electrons and the real vibrations alone, the static permittivity would be 20.1.", "Optical vibrations at Γ, without the longitudinal shift, run from 72i to 832 cm⁻¹, and number 141. Other imaginary ones lie at 66i cm⁻¹. The lowest one's kinetic energy is 85% Te and 11% O, and the highest one's 94% O. With the field that a long polar wave brings, the polar vibrations reach 770 cm⁻¹ at most, so the highest frequency is still the 832 of one that isn't polar."], "on_the_method": {"caveats": ["The static permittivity is too unsure to count as a result. A vibration at Γ is imaginary, at 72i cm⁻¹, so in PBE the crystal would distort, unless zero-point motion or heat holds it.", "Other imaginary ones lie at 66i cm⁻¹."]}}, "run_times": {"this_calculation": ["Our DFT code, PBE DFPT Γ-point phonons, permittivity and Born charges with their ground state (48 atoms, 3×3×3 k-mesh): 13 min on 16 vCPUs (AMD EPYC)."]}}